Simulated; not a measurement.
{"formula": "PbAl2S4", "space_group": "Cccm", "property": "Seebeck coefficient against doping and temperature", "of": {"carriers": "electrons"}, "method": {"name": "Boltzmann equation at a constant relaxation time, on HSE06's bands with spin–orbit coupling, as our own script fitted them to its levels and r²SCAN's", "program": "The DFT code and BoltzTraP2 26.3.1", "known_error": "In our only tests with gaps over 1 eV in r²SCAN, on three oxides and TiCoSb, whose gaps reach 2.2 eV, it fell short of all 14 measured coefficients, typically by a third. Our checks add no k-points between the lines that a note describes, so a value can occasionally be off by several times what they show, above all where many bands cross near an edge, as in a supercell."}, "notes": ["Each mass is that of one parabolic band with as many electrons and the same conductivity or Seebeck coefficient.", "The values without an axis are for grains of all orientations side by side.", "While one sign of carrier conducts, the coefficient depends on how the relaxation time changes with energy, and not on its length. The second set of values has scattering in proportion to the density of states, which in doped crystals missed measurements by more, nearly always falling short, and sometimes had the wrong sign.", "The highest power factor is sought among the dopings of 10¹⁷ to 10²¹ per cm³ that give the coefficient the carriers' own sign, and leave the Fermi level within 0.5 eV of the gap.", "Doping only moves the Fermi level in the static crystal's bands, which is crude at 10²¹ per cm³. Phonon drag and polarons are left out, and whether the crystal can be so doped or so heated isn't calculated.", "The remaining notes are on the crystal's structure and ground state.", "A real form can lie above another if it is made at high pressure or temperature. DFT can also misrank two forms, as r²SCAN puts rutile above anatase, and hcp Co above bcc.", "The gap in r²SCAN is typically 20 to 30% too narrow, by our tests.", "With spin–orbit coupling a gap in r²SCAN is usually too narrow, so it needn't be nearer the real one than the gap without."], "structure": {"cell": {"a": 5.94, "b": 10.487, "c": 10.517}, "sites": [["Pb", "4a", 0, 0, 0.25], ["Al", "8l", 0.0011, 0.2611, 0], ["S", "8k", 0.25, 0.25, 0.1626], ["S", "8l", 0.2329, 0.912, 0]], "relaxed_in": "r²SCAN", "starting_structure": "a calculated one from the Materials Project"}, "values": {"net_doping_per_cm3": [1e+18, 1e+19, 1e+20, 1e+21], "seebeck_coefficient_microvolt_per_K": {"300 K": [-527, -330, -144, -35], "600 K": [-611, -413, -220, -74], "900 K": [-665, -467, -273, -108]}, "seebeck_coefficient_with_scattering_by_density_of_states_microvolt_per_K": {"300 K": [-493, -296, -108, -4], "600 K": [-562, -364, -169, -18], "900 K": [-608, -410, -214, -47]}, "seebeck_coefficient_by_axis_microvolt_per_K": {"a": {"300 K": [-567, -369, -177, -58], "600 K": [-658, -460, -265, -107], "900 K": [-714, -515, -319, -142]}, "b": {"300 K": [-529, -332, -146, -39], "600 K": [-616, -418, -226, -74], "900 K": [-668, -470, -275, -103]}, "c": {"300 K": [-519, -322, -133, -8], "600 K": [-590, -392, -198, -57], "900 K": [-644, -446, -251, -100]}}, "conductivity_over_relaxation_time_1e18_per_ohm_m_s": {"300 K": [0.032, 0.31, 3.0, 18], "600 K": [0.026, 0.26, 2.5, 17], "900 K": [0.022, 0.21, 2.1, 15]}, "conductivity_over_relaxation_time_by_axis_1e18_per_ohm_m_s": {"a": {"300 K": [0.0052, 0.052, 0.59, 6.8], "600 K": [0.0061, 0.061, 0.63, 6.5], "900 K": [0.0062, 0.062, 0.63, 6.2]}, "b": {"300 K": [0.054, 0.54, 5.1, 36], "600 K": [0.047, 0.46, 4.5, 32], "900 K": [0.039, 0.39, 3.8, 28]}, "c": {"300 K": [0.035, 0.35, 3.2, 12], "600 K": [0.026, 0.26, 2.4, 12], "900 K": [0.019, 0.19, 1.8, 11]}}, "fermi_level_above_the_conduction_band_bottom_eV": {"300 K": [-0.1, -0.04, 0.04, 0.22], "600 K": [-0.25, -0.13, 0.0, 0.21], "900 K": [-0.43, -0.25, -0.07, 0.18]}, "conductivity_mass_in_electron_masses": {"300 K": [0.89, 0.9, 0.95, 1.6], "600 K": [1.1, 1.1, 1.1, 1.7], "900 K": [1.3, 1.3, 1.4, 1.9]}, "seebeck_mass_in_electron_masses": {"300 K": [1.3, 1.3, 1.2, 1.2], "600 K": [1.2, 1.2, 1.2, 1.3], "900 K": [1.3, 1.3, 1.3, 1.3]}, "highest_power_factor_over_relaxation_time_1e10_W_per_m_K2_s": {"300 K": 6.2, "600 K": 13, "900 K": 20}, "doping_at_that_power_factor_per_cm3": {"300 K": 8e+19, "600 K": 2e+20, "900 K": 4e+20}, "seebeck_coefficient_at_that_power_factor_microvolt_per_K": {"300 K": -158, "600 K": -162, "900 K": -166}, "gap_of_these_bands_eV": 2.88}, "ground_state": {"method": "r²SCAN", "program": "dft", "energy_above_hull_meV_per_atom": 12, "magnetic_order": "none"}, "notes_on_the_results": {"notes": ["The bands are r²SCAN's, corrected by a fit to HSE06's own levels at 39 k-points. Near the edges the fit misses a point that is left out of it by about 8 meV, on average.", "The bands have a gap of 2.88 eV, against a gap of 2.45 eV in r²SCAN with spin–orbit coupling.", "Within 0.3 eV of their bottom, the conduction bands have minima at the zone-boundary point k = (0, 1, 0) (one valley). Here k is in the reciprocal axes of the conventional cell. Valleys with a barrier of under 15 meV between them count as one. Where two bands cross, the interpolation can make the crossing look like a valley.", "The sums count the calculated bands' states within 1.2 eV of the band edges, with BoltzTraP2's limit on the Fermi function's argument (fd._FD_XMAX) set to 60. For the second set, our script finds the mean squared velocity at each energy in bins of 0.005 meV, on up to eight randomly shifted k-meshes.", "BoltzTraP2 interpolated the bands from 726 k-points that symmetry leaves distinct, and misses further points near the edges by about 1 meV. The crystal's lattice planes lie up to 10.5 Å apart, so each k-point near a band edge was put on a line of 12 across the zone, at right angles to those planes. As a check, the sums were repeated with lines of half as many, and with a Fourier series that is smoother from one line to the next, each time with other random shifts. That changes the given tables of Seebeck coefficients and conductivities by 1% or less, with a coefficient's size taken as at least 86 μV/K and at most 500.", "The remaining notes are on the crystal's structure and ground state.", "The crystal lies 12 meV per atom above another structure of this formula, one built by analogy with a form of SrAl₂S₄, in space group Fddd."]}, "run_times": {"this_property": ["r²SCAN+SOC single point with band energies, 6 runs (14 atoms, 32 k-points): from 8 s (bands at 4 k-points) to 44 s (bands at 89 k-points) on 16 vCPUs (AMD EPYC), summing to 2.5 min.", "Gaussian-process model of a hybrid's correction to the bands, 3 runs: 1 to 2 s each on 4 vCPUs (AMD EPYC), summing to 5 s.", "HSE06+SOC single point with band energies, 2 runs (14 atoms, 18 k-points, light settings): 74 s (bands at 13 k-points) and 1.9 min (bands at 18 k-points) on 16 vCPUs (AMD EPYC).", "r²SCAN+SOC single point with band energies, 3 runs (14 atoms, 32 k-points): from 46 s to 1.9 min (both of those: bands at 153 k-points) on 16 vCPUs (Intel Xeon), summing to 3.7 min.", "BoltzTraP2, band interpolation and Boltzmann transport, 3 runs (14 atoms, 12 bands): from 13 s to 18 s (both of those: 726 irreducible k-points) on 4 vCPUs (AMD EPYC), summing to 47 s.", "BoltzTraP2, band interpolation and search for valleys (14 atoms, 12 bands, 272 irreducible k-points): 4 s on 4 vCPUs (AMD EPYC).", "Together these used 2.6 vCPU-hours."]}}